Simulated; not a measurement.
{"formula": "InOF", "space_group": "Fddd", "property": "shifts of the vibrations at Γ with pressure", "method": {"name": "harmonic modes at Γ, from force constants by perturbation theory in r²SCAN, in cells with 2% less and more volume, with the shape and atoms relaxed", "program": "The DFT code, with our own scripts for the modes and their slopes", "known_error": "In our tests on 14 insulators without moments, half of 62 measured slopes, all under 10 cm⁻¹ per GPa, were met within 0.4, and nine in ten within 1.1."}, "notes": ["A Grüneisen parameter is −d ln ν/d ln V, and a slope is that times the frequency over the bulk modulus, both at zero pressure and 0 K.", "A line whose frequency is imaginary or zero is given no shift.", "In our tests, two codes' Grüneisen parameters differed by up to 0.15 for lines above 170 cm⁻¹, and mostly by up to 0.4 for those from 90 to 150, and none under 90 was compared. For a line near 90 cm⁻¹ that pressure softens fast, they were −5.9 and −4.4.", "Polar modes are taken at their transverse frequencies.", "A negative frequency is an imaginary one.", "The remaining notes are on the crystal's structure and ground state.", "The gap of an oxide of Zn, Cd, In or tetravalent Sn in r²SCAN is often half the real one."], "caution": "Some of these results are doubtful; see the notes after them.", "values": {"highest_mode_slope_cm-1_per_GPa": 6.0, "highest_mode_gruneisen_parameter": 1.54, "least_gruneisen_parameter_of_modes_from_50_cm-1": -7.4, "modes": [{"frequency_cm-1": -25, "symmetry": "B3u", "allowed_in": "infrared", "gruneisen_parameter": null, "slope_cm-1_per_GPa": null, "kinetic_energy_and_motion": "F 78%, In 20%"}, {"frequency_cm-1": 68, "symmetry": "B2u", "allowed_in": "infrared", "gruneisen_parameter": -7.4, "slope_cm-1_per_GPa": -3.2, "kinetic_energy_and_motion": "F 93%"}, {"frequency_cm-1": 76, "symmetry": "B3u", "allowed_in": "infrared", "gruneisen_parameter": -4.3, "slope_cm-1_per_GPa": -2.1, "kinetic_energy_and_motion": "F 74%, In 20%"}, {"frequency_cm-1": 108, "symmetry": "B1u", "allowed_in": "infrared", "gruneisen_parameter": -0.7, "slope_cm-1_per_GPa": -0.5, "kinetic_energy_and_motion": "F 72%, In 27%"}, {"frequency_cm-1": 129, "symmetry": "B3g", "allowed_in": "Raman", "gruneisen_parameter": 0.6, "slope_cm-1_per_GPa": 0.5, "kinetic_energy_and_motion": "In 98%"}, {"frequency_cm-1": 137, "symmetry": "B2u", "allowed_in": "infrared", "gruneisen_parameter": 0.5, "slope_cm-1_per_GPa": 0.4, "kinetic_energy_and_motion": "F 96%"}, {"frequency_cm-1": 163, "symmetry": "Au", "allowed_in": "neither Raman nor infrared", "gruneisen_parameter": 0.1, "slope_cm-1_per_GPa": 0.1, "kinetic_energy_and_motion": "F 99%"}, {"frequency_cm-1": 163, "symmetry": "B3u", "allowed_in": "infrared", "gruneisen_parameter": 1.4, "slope_cm-1_per_GPa": 1.4, "kinetic_energy_and_motion": "In 67%, F 31%"}, {"frequency_cm-1": 176, "symmetry": "B1u", "allowed_in": "infrared", "gruneisen_parameter": 0.96, "slope_cm-1_per_GPa": 1.1, "kinetic_energy_and_motion": "In 59%, F 40%"}, {"frequency_cm-1": 187, "symmetry": "B2g", "allowed_in": "Raman", "gruneisen_parameter": 1.13, "slope_cm-1_per_GPa": 1.3, "kinetic_energy_and_motion": "In 98%"}, {"frequency_cm-1": 189, "symmetry": "B3g", "allowed_in": "Raman", "gruneisen_parameter": 1.3, "slope_cm-1_per_GPa": 1.6, "kinetic_energy_and_motion": "In 97%"}, {"frequency_cm-1": 192, "symmetry": "B1g", "allowed_in": "Raman", "gruneisen_parameter": 0.94, "slope_cm-1_per_GPa": 1.1, "kinetic_energy_and_motion": "In 100%"}, {"frequency_cm-1": 198, "symmetry": "Au", "allowed_in": "neither Raman nor infrared", "gruneisen_parameter": 1.2, "slope_cm-1_per_GPa": 1.5, "kinetic_energy_and_motion": "In 93%"}, {"frequency_cm-1": 209, "symmetry": "Ag", "allowed_in": "Raman", "gruneisen_parameter": 1.16, "slope_cm-1_per_GPa": 1.5, "kinetic_energy_and_motion": "In 99%"}, {"frequency_cm-1": 257, "symmetry": "B1u", "allowed_in": "infrared", "gruneisen_parameter": 1.01, "slope_cm-1_per_GPa": 1.6, "kinetic_energy_and_motion": "F 78%, In 21%"}, {"frequency_cm-1": 266, "symmetry": "Au", "allowed_in": "neither Raman nor infrared", "gruneisen_parameter": 0.74, "slope_cm-1_per_GPa": 1.2, "kinetic_energy_and_motion": "F 97%"}, {"frequency_cm-1": 277, "symmetry": "B1g", "allowed_in": "Raman", "gruneisen_parameter": 1.42, "slope_cm-1_per_GPa": 2.5, "kinetic_energy_and_motion": "In 100%"}, {"frequency_cm-1": 339, "symmetry": "B2u", "allowed_in": "infrared", "gruneisen_parameter": 2.99, "slope_cm-1_per_GPa": 6.4, "kinetic_energy_and_motion": "O 61%, F 38%; stretches In–O and In–F"}, {"frequency_cm-1": 350, "symmetry": "B3u", "allowed_in": "infrared", "gruneisen_parameter": 2.33, "slope_cm-1_per_GPa": 5.2, "kinetic_energy_and_motion": "O 88%; stretches In–O"}, {"frequency_cm-1": 373, "symmetry": "B3g", "allowed_in": "Raman", "gruneisen_parameter": 1.51, "slope_cm-1_per_GPa": 3.5, "kinetic_energy_and_motion": "O 99%; stretches In–O"}, {"frequency_cm-1": 374, "symmetry": "B2u", "allowed_in": "infrared", "gruneisen_parameter": 2.03, "slope_cm-1_per_GPa": 4.8, "kinetic_energy_and_motion": "O 77%, In 16%; stretches In–O"}, {"frequency_cm-1": 388, "symmetry": "B2g", "allowed_in": "Raman", "gruneisen_parameter": 1.6, "slope_cm-1_per_GPa": 3.9, "kinetic_energy_and_motion": "O 98%; stretches In–O"}, {"frequency_cm-1": 401, "symmetry": "B1g", "allowed_in": "Raman", "gruneisen_parameter": 2.03, "slope_cm-1_per_GPa": 5.2, "kinetic_energy_and_motion": "O 99%; stretches In–O"}, {"frequency_cm-1": 410, "symmetry": "B1u", "allowed_in": "infrared", "gruneisen_parameter": 2.41, "slope_cm-1_per_GPa": 6.2, "kinetic_energy_and_motion": "F 54%, O 33%; stretches In–F"}, {"frequency_cm-1": 427, "symmetry": "B3u", "allowed_in": "infrared", "gruneisen_parameter": 2.31, "slope_cm-1_per_GPa": 6.2, "kinetic_energy_and_motion": "F 76%, O 16%; stretches In–F"}, {"frequency_cm-1": 444, "symmetry": "Au", "allowed_in": "neither Raman nor infrared", "gruneisen_parameter": 2.11, "slope_cm-1_per_GPa": 5.9, "kinetic_energy_and_motion": "F 79%, O 17%; stretches In–F"}, {"frequency_cm-1": 478, "symmetry": "B1u", "allowed_in": "infrared", "gruneisen_parameter": 1.81, "slope_cm-1_per_GPa": 5.5, "kinetic_energy_and_motion": "O 54%, F 44%; stretches In–O and In–F"}, {"frequency_cm-1": 484, "symmetry": "B3u", "allowed_in": "infrared", "gruneisen_parameter": 1.75, "slope_cm-1_per_GPa": 5.3, "kinetic_energy_and_motion": "O 75%, F 18%; stretches In–O"}, {"frequency_cm-1": 492, "symmetry": "Ag", "allowed_in": "Raman", "gruneisen_parameter": 1.61, "slope_cm-1_per_GPa": 5.0, "kinetic_energy_and_motion": "O 99%; stretches In–O"}, {"frequency_cm-1": 541, "symmetry": "B2u", "allowed_in": "infrared", "gruneisen_parameter": 1.58, "slope_cm-1_per_GPa": 5.4, "kinetic_energy_and_motion": "F 53%, O 46%; stretches In–F"}, {"frequency_cm-1": 578, "symmetry": "Au", "allowed_in": "neither Raman nor infrared", "gruneisen_parameter": 1.43, "slope_cm-1_per_GPa": 5.2, "kinetic_energy_and_motion": "O 80%, F 20%; stretches In–O"}, {"frequency_cm-1": 610, "symmetry": "B3g", "allowed_in": "Raman", "gruneisen_parameter": 1.65, "slope_cm-1_per_GPa": 6.4, "kinetic_energy_and_motion": "O 97%; stretches In–O"}, {"frequency_cm-1": 612, "symmetry": "B2g", "allowed_in": "Raman", "gruneisen_parameter": 1.54, "slope_cm-1_per_GPa": 6.0, "kinetic_energy_and_motion": "O 100%; stretches In–O"}], "bulk_modulus_GPa": 158, "percent_change_of_axes_for_1_percent_of_volume": {"a": 0.45, "b": 0.25, "c": 0.3}}, "structure": {"origin_choice": 2, "cell": {"a": 7.06, "b": 8.392, "c": 10.224}, "sites": [["In", "16f", 0.125, 0.4246, 0.125], ["O", "16g", 0.125, 0.125, 0.4884], ["F", "16c", 0, 0, 0]], "relaxed_in": "r²SCAN", "starting_structure": "a measured one from the Crystallography Open Database"}, "ground_state": {"method": "r²SCAN", "program": "dft", "energy_above_hull_meV_per_atom": 0, "magnetic_order": "none"}, "notes_on_the_results": {"notes": ["The lowest frequency is too near zero to tell whether the crystal would distort, since for such a vibration a real one under 52 cm⁻¹ can't be told from an imaginary one.", "Its harmonic spectrum, by frozen waves, has a mode of 25i cm⁻¹ at Γ, so the crystal may distort at 0 K, and all of this is for the undistorted structure."]}, "run_times": {"this_property": ["r²SCAN relaxation in a fixed cell, 6 runs (12 atoms, 288 k-points): from 7 s (1 step) to 12 s (4 steps) on 16 vCPUs (AMD EPYC), summing to 52 s.", "r²SCAN DFPT Γ-point phonons with their ground state, 3 runs (12 atoms, 96 k-points): 17 to 22 s each on 16 vCPUs (AMD EPYC), summing to 58 s.", "Together these used 29 vCPU-minutes."]}}